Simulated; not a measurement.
{"formula": "C8H12N2O8Zn", "space_group": "P2_1/c", "property": "orbital make-up of the electronic states", "method": {"name": "r²SCAN+rVV10, with Löwdin's projections of the states", "program": "our DFT code", "known_error": "In our tests on 61 crystals, our DFT code and VASP agreed within 0.05 eV on a centre and 1 point on a share nine times in ten, but another choice of orbitals often changes a share by 10 to 60% of itself, and typically moves a centre by 0.1 eV, or by 0.3 for an early metal's d and 0.7 for a metal's p."}, "notes": ["Our DFT code projects the states on free atoms' orbitals, made orthogonal by Löwdin's method, and our own script averages over energy, so counts and shares are approximate.", "A shell's centre is the mean energy of the middle 80% of its filled states, over all its element's atoms, and its marks are the means around their 10% and 90% points. Its count includes its share of the bonds, so a formally empty shell has one too.", "What a shell has below the lowest energy that is counted, as in the 2s bands of N, O and F, is left out, so its count can be short.", "In our tests against measurement (in arXiv:1505.05245 and arXiv:2007.11150), r²SCAN put the d states of Zn and Cd 1.6 to 3.2 eV too high.", "Energies are from the valence-band top, and states are counted down to −12 eV, or −17 for Zn 3d. A shell may have gaps between its marks, so its centre is a mean and needn't be a level. Weight in a distant band can pull a mark far out, and the centre too.", "The shares of the highest filled and the lowest empty state are means over any states that are degenerate with them. Those within 0.3 eV can differ, since a flatter band nearby can outweigh that state.", "The rest of the states lies in shells that aren't named, such as most elements' outer s, or in no orbital, as between the atoms. Most metals' empty p shells aren't projected on, so their neighbours' counts and shares take in part of that weight.", "The remaining notes are on the crystal's structure and ground state.", "The gap in r²SCAN+rVV10 is typically 20 to 30% too narrow, by our tests."], "structure": {"cell": {"a": 7.082, "b": 11.042, "c": 10.085, "beta": 134.88}, "sites": [["N", "4e", 0.3166, 0.003, 0.0114], ["H", "4e", 0.1271, 0.1451, 0.2611], ["H", "4e", 0.1448, 0.7095, 0.6802], ["H", "4e", 0.2636, 0.6073, 0.8275], ["H", "4e", 0.2869, 0.1872, 0.9604], ["H", "4e", 0.3781, 0.1289, 0.2952], ["H", "4e", 0.3807, 0.6818, 0.5615], ["Zn", "2a", 0, 0, 0], ["C", "4e", 0.0069, 0.072, 0.4377], ["C", "4e", 0.1309, 0.5482, 0.005], ["C", "4e", 0.3815, 0.1034, 0.977], ["C", "4e", 0.4351, 0.6004, 0.5349], ["O", "4e", 0.0145, 0.159, 0.362], ["O", "4e", 0.1843, 0.1413, 0.1957], ["O", "4e", 0.2265, 0.6282, 0.7161], ["O", "4e", 0.2882, 0.6066, 0.0109]], "relaxed_in": "r²SCAN+rVV10", "starting_structure": "a measured one from the Crystallography Open Database"}, "values": {"filled_shells": {"N 2p": {"electrons_per_atom": 3.2, "centre_eV": -5.22, "lower_mark_eV": -8.9, "upper_mark_eV": -2.1}, "H 1s": {"electrons_per_atom": 0.4, "centre_eV": -7.5, "lower_mark_eV": -9.3, "upper_mark_eV": -4.5}, "Zn 3d": {"electrons_per_atom": 10.0, "centre_eV": -4.95, "lower_mark_eV": -6.3, "upper_mark_eV": -2.8}, "C 2p": {"electrons_per_atom": 2.3, "centre_eV": -5.94, "lower_mark_eV": -9.4, "upper_mark_eV": -1.8}, "O 2p": {"electrons_per_atom": 4.9, "centre_eV": -4.69, "lower_mark_eV": -8.5, "upper_mark_eV": -1.5}}, "shares_within_0.3_eV_of_the_valence_band_top_percent": {"O 2p": 70, "C 2p": 24, "H 1s": 2, "the rest": 3}, "shares_within_0.3_eV_of_the_conduction_band_bottom_percent": {"N 2p": 53, "C 2p": 42, "O 2p": 1, "the rest": 3}, "shares_of_the_highest_filled_state_percent": {"O 2p": 71, "C 2p": 24, "H 1s": 1, "the rest": 3}, "shares_of_the_lowest_empty_state_percent": {"N 2p": 52, "C 2p": 42, "O 2p": 1, "the rest": 4}}, "ground_state": {"method": "r²SCAN+rVV10", "program": "our DFT code", "energy_above_hull_meV_per_atom": 201, "magnetic_order": "none"}, "notes_on_the_results": {"notes": ["The remaining notes are on the crystal's structure and ground state.", "Its volume ends 5% smaller than in the measured structure from which it began. The calculation leaves out thermal and zero-point expansion."]}, "run_times": {"this_property": ["Our DFT code, r²SCAN+rVV10 single point with density of states (62 atoms, 48 k-points, 320-point k-mesh for the density of states): 1.7 min on 16 vCPUs (AMD EPYC)."]}}